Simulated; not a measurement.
{"material": "Au(001) on SiC(11−20) (4H structure)", "family": "metal films on covalent crystals", "design": {"metal": "Au(001)", "substrate": "4H-SiC(11-20)"}, "interface": "Au(001) on SiC(11−20) (4H structure)", "metal_structure": "fcc", "model": "A clean film on a clean face, at 0 K. It is strained to a common cell with at least six of its atoms to a layer, and never to a smaller one or a multiple of that, even where the two lattices match, so it usually meets the face at many different sites. The work of adhesion is the work to part them, or twice the metal's surface energy if that is less. The contact angle follows from it by the Young–Dupré equation.", "method": "r²SCAN+rVV10 with PAW at 450 eV, in the DFT code. The learned potential PET-MAD searched for the face's reconstruction and the film's placing, and DFT relaxed the lowest that it found, with the ceramic's lower half held and the film's outer layers rigid. There is no dipole correction. Each material's crystal and surface energy, and an insulator's band edges, were calculated once beforehand, and aren't among this design's timed runs.", "check_against_measurements": {"summary": "This method failed its check. The work of adhesion was compared with published wetting, mostly read at second hand. Nearly all is of liquid drops, whose works were divided by 0.78, the median ratio of the liquids' measured tensions to the calculated surface energies. On 27 pairs, changes were 0.65 J/m² off, where 0.45 was allowed and predicting none gives 0.61, and the values were 0.7 J/m² too high on average, perhaps because the measured faces were oxidised. Changes of metal on one crystal were 0.44 off, against 0.70, and changes of crystal 0.92, against 0.36. The angle was not scored, and the height and the barrier are unchecked. Only six of the listed crystals were compared, and no film of Sb, Bi or a compound.", "properties": {}}, "caution": "Some of these results are doubtful; see the notes after them.", "work_of_adhesion_J_per_m2": 2.25, "work_to_part_J_per_m2": 2.25, "work_to_part_before_sides_relax_J_per_m2": 3.06, "work_to_part_by_PET_MAD_J_per_m2": 1.67, "given_back_as_sides_relax_J_per_m2": {"film": 0.34, "ceramic": 0.47}, "contact_angle_degrees": 52, "metal_surface_energy_J_per_m2": 1.39, "ceramic_surface_energy_mean_of_both_faces_J_per_m2": 3.26, "first_layer_above_highest_ceramic_atom_angstrom": 1.93, "first_layer_to_nearest_ceramic_atom": {"Au–Si": {"least_angstrom": 2.36, "mean_angstrom": 2.65, "film_atoms": 13, "film_atoms_near_the_least": 8, "near_means_within_angstrom": 0.35}, "Au–C": {"least_angstrom": 2.16, "mean_angstrom": 2.54, "film_atoms": 13, "film_atoms_near_the_least": 8, "near_means_within_angstrom": 0.35}}, "in_the_top_angstrom_of_a_cell_of_the_bare_face": "4 C and 4 Si", "area_angstrom2": 107.2, "film_principal_strains": [0.0189, -0.037], "angle_as_laid_between_film_shortest_in_plane_bond_and_face_shortest_repeat_degrees": 32.2, "k_mesh": [3, 3, 1], "electron_barrier_with_HSE06_edges_eV": 1.66, "ceramic_HSE06_gap_on_its_mesh_eV": 3.14, "barrier_range_over_the_middle_atoms_eV": 0.19, "barrier_definition": "The bulk's HSE06 conduction edge, lined up on the electrostatic potential at the slab's middle atoms, less the slab's r²SCAN+rVV10 Fermi level. The range is the span of those atoms' line-ups. That span is between single sites of a thin, relaxed slab, and isn't the mean's error. In 173 test designs the innermost atoms alone moved the mean by at most about 0.25 eV.", "bulk_HSE06_and_r2SCAN_edges_seconds_on_16_CPUs": 20, "crystals": ["SiC is indexed in P63mc, with a = 3.075 Å, c = 10.067 Å, as DFT relaxed it. It started from the Materials Project's entry mp-11714, which PET-MAD relaxed first."], "structure_relaxed_by_PET_MAD": {"cell_angstrom": [[0.0, 10.067, 0.0], [-10.651, 0.0, 0.0], [0.0, 0.0, 27.267]], "elements": ["Si", "Si", "Si", "Si", "Si", "Si", "Si", "Si", "C", "C", "C", "C", "C", "C", "C", "C", "Si", "Si", "Si", "Si", "Si", "Si", "Si", "Si", "C", "C", "C", "C", "C", "C", "C", "C", "Si", "Si", "Si", "Si", "Si", "Si", "Si", "Si", "C", "C", "C", "C", "C", "C", "C", "C", "Si", "Si", "Si", "Si", "Si", "Si", "C", "C", "C", "C", "C", "C", "Si", "Si", "C", "C", "Si", "Si", "Si", "Si", "Si", "Si", "Si", "Si", "C", "C", "C", "C", "C", "C", "C", "C", "Si", "Si", "Si", "Si", "C", "C", "C", "C", "Si", "Si", "Si", "Si", "C", "C", "C", "C", "Au", "Au", "Au", "Au", "Au", "Au", "Au", "Au", "Au", "Au", "Au", "Au", "Au", "Au", "Au", "Au", "Au", "Au", "Au", "Au", "Au", "Au", "Au", "Au", "Au", "Au", "Au", "Au", "Au", "Au", "Au", "Au", "Au", "Au", "Au", "Au", "Au", "Au", "Au", "Au", "Au", "Au", "Au", "Au", "Au", "Au", "Au", "Au", "Au", "Au", "Au", "Au"], "positions_angstrom": [[-2.83, 9.962, 5.727], [-8.155, 9.962, 5.727], [-2.493, 4.929, 5.728], [-7.819, 4.929, 5.728], [-1.075, 7.463, 5.771], [-6.4, 7.463, 5.771], [-4.248, 2.43, 5.772], [-9.574, 2.43, 5.772], [-2.655, 8.221, 5.5], [-7.981, 8.221, 5.5], [-2.668, 3.188, 5.5], [-7.993, 3.188, 5.5], [-0.918, 5.729, 5.589], [-6.244, 5.729, 5.589], [-4.405, 0.696, 5.589], [-9.731, 0.696, 5.589], [-5.33, 0.018, 7.027], [-0.004, 0.018, 7.027], [-5.32, 5.052, 7.027], [-10.645, 5.052, 7.027], [-3.543, 7.565, 6.996], [-8.868, 7.565, 6.996], [-1.781, 2.532, 6.996], [-7.107, 2.532, 6.996], [-5.304, 8.208, 7.049], [-10.629, 8.208, 7.049], [-5.346, 3.175, 7.049], [-0.02, 3.175, 7.049], [-3.564, 5.681, 7.034], [-8.89, 5.681, 7.034], [-1.76, 0.648, 7.034], [-7.086, 0.648, 7.034], [-2.663, -0.0, 8.603], [-7.988, -0.0, 8.603], [-2.663, 5.033, 8.603], [-7.988, 5.033, 8.603], [-0.888, 7.549, 8.603], [-6.213, 7.549, 8.603], [-4.438, 2.516, 8.603], [-9.764, 2.516, 8.603], [-2.663, 8.18, 8.603], [-7.988, 8.18, 8.603], [-2.663, 3.146, 8.603], [-7.988, 3.146, 8.603], [-0.888, 5.656, 8.603], [-6.213, 5.656, 8.603], [-4.438, 0.623, 8.603], [-9.764, 0.623, 8.603], [-5.327, 0.004, 10.147], [-0.0, 0.013, 10.147], [-5.327, 5.026, 10.134], [0.008, 5.029, 10.133], [-3.554, 7.549, 10.135], [-8.878, 7.548, 10.133], [-5.324, 8.184, 10.129], [0.004, 8.191, 10.125], [-5.335, 3.136, 10.137], [0.009, 3.14, 10.161], [-3.557, 5.657, 10.126], [-8.869, 5.654, 10.138], [-1.766, 2.509, 10.133], [-7.115, 2.515, 10.147], [-1.78, 0.621, 10.14], [-7.107, 0.628, 10.136], [-2.674, -0.005, 11.706], [-8.007, 0.007, 11.69], [-2.653, 5.027, 11.668], [-7.978, 5.037, 11.71], [-0.896, 7.542, 11.654], [-6.222, 7.53, 11.658], [-4.427, 2.504, 11.678], [-9.796, 2.54, 11.778], [-2.651, 8.188, 11.678], [-7.972, 8.2, 11.659], [-2.676, 3.152, 11.649], [-8.008, 3.164, 11.734], [-0.907, 5.671, 11.64], [-6.215, 5.654, 11.669], [-4.438, 0.607, 11.72], [-9.764, 0.64, 11.722], [-5.389, 9.955, 13.214], [-0.065, 9.983, 13.173], [-5.246, 5.062, 13.172], [-10.629, 5.097, 13.153], [-5.32, 8.1, 13.173], [-10.65, 8.14, 13.156], [-5.275, 3.214, 13.184], [-0.099, 3.26, 13.276], [-3.575, 7.498, 13.154], [-8.905, 7.546, 13.143], [-1.775, 2.507, 13.152], [-6.954, 2.481, 13.108], [-3.51, 5.66, 13.172], [-8.911, 5.714, 13.14], [-1.719, 0.683, 13.135], [-7.034, 0.679, 13.101], [-8.627, 15.589, 15.346], [-10.044, 10.105, 15.466], [-11.259, 6.885, 14.876], [-10.006, 12.997, 15.308], [-12.748, 10.709, 15.321], [-13.705, 8.154, 15.42], [-16.554, 6.774, 14.883], [-13.287, 15.153, 15.166], [-14.478, 12.749, 14.776], [-15.623, 10.308, 15.544], [-7.989, 8.423, 15.245], [-16.965, 14.102, 15.546], [-7.584, 11.441, 15.236], [-6.774, 6.04, 17.532], [-7.644, 9.877, 17.614], [-9.309, 7.483, 17.579], [-8.447, 13.752, 17.547], [-10.183, 11.542, 17.728], [-11.709, 9.028, 17.517], [-13.298, 6.666, 17.658], [-10.936, 15.262, 17.189], [-12.6, 13.047, 17.07], [-14.047, 10.699, 17.744], [-15.804, 8.305, 17.526], [-14.97, 14.494, 17.552], [-16.608, 12.168, 17.572], [-8.836, 15.695, 19.717], [-9.655, 9.5, 19.717], [-11.294, 7.177, 19.717], [-10.475, 13.372, 19.717], [-12.113, 11.049, 19.717], [-13.752, 8.726, 19.717], [-15.391, 6.403, 19.717], [-12.933, 14.921, 19.717], [-14.571, 12.598, 19.717], [-16.21, 10.275, 19.717], [-7.197, 7.952, 19.717], [-17.029, 14.146, 19.717], [-8.017, 11.823, 19.717], [-6.788, 6.016, 21.767], [-7.607, 9.888, 21.767], [-9.246, 7.564, 21.767], [-8.426, 13.759, 21.767], [-10.065, 11.436, 21.767], [-11.704, 9.113, 21.767], [-13.342, 6.79, 21.767], [-10.884, 15.308, 21.767], [-12.523, 12.985, 21.767], [-14.162, 10.662, 21.767], [-15.8, 8.339, 21.767], [-14.981, 14.534, 21.767], [-16.62, 12.21, 21.767]]}, "structure_relaxed_by_DFT": {"cell_angstrom": [[0.0, 10.067, 0.0], [-10.651, 0.0, 0.0], [0.0, 0.0, 27.267]], "elements": ["Si", "Si", "Si", "Si", "Si", "Si", "Si", "Si", "C", "C", "C", "C", "C", "C", "C", "C", "Si", "Si", "Si", "Si", "Si", "Si", "Si", "Si", "C", "C", "C", "C", "C", "C", "C", "C", "Si", "Si", "Si", "Si", "Si", "Si", "Si", "Si", "C", "C", "C", "C", "C", "C", "C", "C", "Si", "Si", "Si", "Si", "Si", "Si", "C", "C", "C", "C", "C", "C", "Si", "Si", "C", "C", "Si", "Si", "Si", "Si", "Si", "Si", "Si", "Si", "C", "C", "C", "C", "C", "C", "C", "C", "Si", "Si", "Si", "Si", "C", "C", "C", "C", "Si", "Si", "Si", "Si", "C", "C", "C", "C", "Au", "Au", "Au", "Au", "Au", "Au", "Au", "Au", "Au", "Au", "Au", "Au", "Au", "Au", "Au", "Au", "Au", "Au", "Au", "Au", "Au", "Au", "Au", "Au", "Au", "Au", "Au", "Au", "Au", "Au", "Au", "Au", "Au", "Au", "Au", "Au", "Au", "Au", "Au", "Au", "Au", "Au", "Au", "Au", "Au", "Au", "Au", "Au", "Au", "Au", "Au", "Au"], "positions_angstrom": [[-2.83, 9.962, 5.727], [-8.155, 9.962, 5.727], [-2.493, 4.929, 5.728], [-7.819, 4.929, 5.728], [-1.075, 7.463, 5.771], [-6.4, 7.463, 5.771], [-4.248, 2.43, 5.772], [-9.574, 2.43, 5.772], [-2.655, 8.221, 5.5], [-7.981, 8.221, 5.5], [-2.668, 3.188, 5.5], [-7.993, 3.188, 5.5], [-0.918, 5.729, 5.589], [-6.244, 5.729, 5.589], [-4.405, 0.696, 5.589], [-9.731, 0.696, 5.589], [-5.33, 0.018, 7.027], [-0.004, 0.018, 7.027], [-5.32, 5.052, 7.027], [-10.645, 5.052, 7.027], [-3.543, 7.565, 6.996], [-8.868, 7.565, 6.996], [-1.781, 2.532, 6.996], [-7.107, 2.532, 6.996], [-5.304, 8.208, 7.049], [-10.629, 8.208, 7.049], [-5.346, 3.175, 7.049], [-0.02, 3.175, 7.049], [-3.564, 5.681, 7.034], [-8.89, 5.681, 7.034], [-1.76, 0.648, 7.034], [-7.086, 0.648, 7.034], [-2.663, -0.0, 8.603], [-7.988, -0.0, 8.603], [-2.663, 5.033, 8.603], [-7.988, 5.033, 8.603], [-0.888, 7.549, 8.603], [-6.213, 7.549, 8.603], [-4.438, 2.516, 8.603], [-9.764, 2.516, 8.603], [-2.663, 8.18, 8.603], [-7.988, 8.18, 8.603], [-2.663, 3.146, 8.603], [-7.988, 3.146, 8.603], [-0.888, 5.656, 8.603], [-6.213, 5.656, 8.603], [-4.438, 0.623, 8.603], [-9.764, 0.623, 8.603], [-5.327, 0.002, 10.146], [-0.0, 0.014, 10.147], [-5.33, 5.026, 10.132], [0.006, 5.029, 10.132], [-3.556, 7.552, 10.129], [-8.88, 7.55, 10.125], [-5.324, 8.185, 10.126], [0.005, 8.194, 10.122], [-5.338, 3.139, 10.136], [0.008, 3.143, 10.158], [-3.562, 5.661, 10.121], [-8.873, 5.658, 10.134], [-1.767, 2.514, 10.127], [-7.116, 2.517, 10.14], [-1.776, 0.626, 10.134], [-7.103, 0.632, 10.13], [-2.676, -0.004, 11.69], [-8.006, 0.006, 11.676], [-2.652, 5.022, 11.651], [-7.976, 5.037, 11.698], [-0.905, 7.54, 11.64], [-6.228, 7.529, 11.651], [-4.424, 2.507, 11.671], [-9.795, 2.547, 11.771], [-2.654, 8.194, 11.667], [-7.974, 8.203, 11.644], [-2.676, 3.154, 11.637], [-8.01, 3.168, 11.715], [-0.912, 5.674, 11.634], [-6.216, 5.657, 11.665], [-4.437, 0.612, 11.712], [-9.759, 0.645, 11.721], [-5.38, 9.962, 13.203], [-0.066, 9.982, 13.161], [-5.255, 5.068, 13.177], [-10.645, 5.118, 13.166], [-5.319, 8.105, 13.15], [-10.649, 8.143, 13.125], [-5.286, 3.225, 13.161], [-0.105, 3.275, 13.26], [-3.576, 7.506, 13.139], [-8.908, 7.554, 13.123], [-1.785, 2.52, 13.149], [-6.961, 2.491, 13.091], [-3.514, 5.67, 13.139], [-8.92, 5.727, 13.109], [-1.706, 0.697, 13.093], [-7.02, 0.689, 13.065], [-8.622, 15.629, 15.284], [-10.058, 10.037, 15.438], [-11.272, 6.934, 14.859], [-10.022, 12.992, 15.257], [-12.724, 10.728, 15.25], [-13.74, 8.187, 15.37], [-16.525, 6.769, 14.876], [-13.29, 15.177, 15.081], [-14.485, 12.742, 14.75], [-15.677, 10.324, 15.509], [-7.92, 8.465, 15.139], [-16.985, 14.099, 15.491], [-7.634, 11.444, 15.17], [-6.79, 6.037, 17.465], [-7.637, 9.867, 17.524], [-9.313, 7.511, 17.459], [-8.462, 13.761, 17.458], [-10.189, 11.539, 17.633], [-11.734, 9.028, 17.433], [-13.321, 6.686, 17.574], [-10.945, 15.295, 17.128], [-12.579, 13.078, 16.953], [-14.057, 10.733, 17.641], [-15.812, 8.307, 17.438], [-14.967, 14.493, 17.459], [-16.628, 12.175, 17.487], [-8.837, 15.702, 19.567], [-9.656, 9.507, 19.567], [-11.295, 7.184, 19.567], [-10.475, 13.379, 19.567], [-12.114, 11.056, 19.567], [-13.752, 8.733, 19.567], [-15.391, 6.41, 19.567], [-12.933, 14.928, 19.567], [-14.572, 12.605, 19.567], [-16.21, 10.282, 19.567], [-7.198, 7.958, 19.567], [-17.03, 14.153, 19.567], [-8.017, 11.83, 19.567], [-6.788, 6.023, 21.618], [-7.608, 9.894, 21.618], [-9.246, 7.571, 21.618], [-8.427, 13.766, 21.618], [-10.066, 11.443, 21.618], [-11.704, 9.12, 21.618], [-13.343, 6.797, 21.618], [-10.885, 15.315, 21.618], [-12.524, 12.992, 21.618], [-14.162, 10.669, 21.618], [-15.801, 8.346, 21.618], [-14.981, 14.54, 21.618], [-16.62, 12.217, 21.618]]}, "notes_on_the_results": {"warnings": ["The first layer's atoms have moved sideways against one another by 0.6 Å in rms, so that layer has turned or rearranged under the rest of the film, and the results are for that structure. In PET-MAD this placing takes 1.67 J/m² to part, against a median of 1.65 for all 16."]}, "run_times": ["search of a film's placings with PET-MAD (148 atoms): 92 s on 16 vCPUs (Intel Xeon).", "r²SCAN+rVV10 relaxation of a slab, 5 runs (52 to 148 atoms): 76 to 1,091 s each on 16 vCPUs (AMD EPYC, Intel Xeon).", "r²SCAN+rVV10 levels of a slab (148 atoms): 129 s on 16 vCPUs (Intel Xeon)."]}